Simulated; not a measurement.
{"formula": "Y3InS6", "space_group": "Pnnm", "property": "relaxed structure and formation energy", "method": {"name": "r²SCAN", "program": "dft", "known_error": "On compounds other than oxides and halides in our tests, it missed measured formation enthalpies by 0.06 eV per atom and volumes by 1.6% on average. Its competing phases and elements may have used any of our builds. Put on one zero, their energies agreed within 0.13 meV per atom in nine of ten, but about one magnetic run in fifty ended in another state."}, "notes": ["The hull is built from a list of measured and predicted phases of these elements, in the same method. Most of those were relaxed by a learned potential and then loosely by DFT, which in a few left the potential's cell as it was.", "In our tests the cohesive energies of 22 transition metals missed by 0.4 eV per atom on average, and a compound carries its elements' errors in proportion.", "A label such as Y1 counts that element's sites, in the structure's order.", "The formation energy is relative to hcp Y (ferromagnetic in r²SCAN, unlike the real metal; the moments lower that metal by about 40 meV per Y atom), tetragonal In and orthorhombic S₈.", "The gap in r²SCAN is typically 20 to 30% too narrow, by our tests."], "structure": {"cell": {"a": 13.511, "b": 16.473, "c": 3.847}, "sites": [["Y", "4g", 0.2486, 0.1073, 0], ["Y", "4g", 0.3105, 0.8543, 0], ["Y", "4g", 0.4611, 0.2757, 0], ["In", "2a", 0, 0, 0], ["In", "2c", 0, 0.5, 0], ["S", "4g", 0.1116, 0.8824, 0], ["S", "4g", 0.1126, 0.2539, 0], ["S", "4g", 0.1821, 0.7129, 0], ["S", "4g", 0.1919, 0.4796, 0], ["S", "4g", 0.404, 0.5862, 0], ["S", "4g", 0.4805, 0.1047, 0]], "relaxed_in": "r²SCAN", "before_relaxation": {"source": "a calculated one from the Materials Project", "space_group": "P2_12_12", "cell": {"a": 13.448, "b": 16.607, "c": 3.877}, "sites": [["Y", "4c", 0.0361, 0.2234, 0.246], ["Y", "4c", 0.1906, 0.6436, 0.2472], ["Y", "4c", 0.2468, 0.3894, 0.2364], ["In", "2a", 0, 0, 0.8916], ["In", "2b", 0, 0.5, 0.7468], ["S", "4c", 0.0207, 0.3945, 0.2464], ["S", "4c", 0.103, 0.9069, 0.2682], ["S", "4c", 0.1077, 0.1152, 0.7484], ["S", "4c", 0.1155, 0.7439, 0.7486], ["S", "4c", 0.1789, 0.2828, 0.7409], ["S", "4c", 0.1926, 0.5193, 0.7461]]}}, "values": {"formation_energy_eV_per_atom": -1.986, "energy_above_hull_meV_per_atom": 12, "cohesive_energy_eV_per_atom": 5.24, "band_gap_eV": 1.38, "gap_is_direct": true, "least_direct_gap_eV": 1.38, "density_g_per_cm3": 4.45, "volume_Å3_per_atom": 21.4, "magnetic_order": "none", "dimensions_of_bonding": 3, "is_polar": false, "nearest_neighbours_Å": {"In–S": 2.45, "Y–S": 2.73}, "neighbours": {"Y1": "8 S at 2.76 to 3.13 Å", "Y2": "7 S at 2.73 to 2.90 Å", "Y3": "8 S at 2.78 to 2.92 Å", "In1": "6 S (2 at 2.45 and 4 at 2.72 Å)", "In2": "6 S (4 at 2.60 and 2 at 2.61 Å) [InS₆ octahedron, angles 84 to 96°]", "S1": "1 In at 2.45 Å and 3 Y (1 at 2.73 and 2 at 2.78 Å)", "S2 and S3": "5 Y at 2.74 to 3.03 Å", "S4": "1 In at 2.61 Å and 4 Y (2 at 2.82 and 2 at 2.96 Å)", "S5 and S6": "2 In at 2.60 to 2.72 Å and 3 Y at 2.83 to 3.13 Å"}, "shortest_distances_of_other_pairs_Å": {"Y–Y": 3.76, "Y–In": 3.8, "In–In": 3.85}, "lowest_mixture_of_other_formulas": [{"formula": "Y2S3", "space_group": "Ia-3", "share_of_atoms": 0.75, "formation_energy_eV_per_atom": -2.408, "structure_is_by_analogy": true}, {"formula": "In2S3", "space_group": "I4_1/amd", "share_of_atoms": 0.25, "formation_energy_eV_per_atom": -0.767, "structure_is_from": "the Materials Project"}], "energy_above_that_mixture_meV_per_atom": 12}, "notes_on_the_results": {"notes": ["DFT reaches this structure both by itself and after a learned potential has taken the relaxation's first steps. No distortion of lower symmetry was looked for, except any that an order of spins or orbitals brings, so the crystal may be unstable against one.", "The crystal's relaxation began in space group P2_12_12 with 40 atoms in the primitive cell, and ended within 0.03 Å of the higher symmetry of space group Pnnm.", "Through its 8 S, Y1 shares faces with 3 Y, edges with 5 Y and 3 In, and corners with 5 Y and 2 In. Through its 7 S, Y2 shares a face with 1 Y, edges with 7 Y and 2 In, and corners with 5 Y and 1 In. Through its 8 S, Y3 shares faces with 4 Y, edges with 4 Y and 2 In, and corners with 4 Y and 2 In. Through its 6 S, In1 shares edges with 6 Y and 2 In, and corners with 6 Y. Through its 6 S, In2 shares edges with 8 Y and 2 In, and corners with 4 Y.", "The Y₂S₃ in the mixture lies 9 meV per atom below a measured form, which is in space group P2_1/m (COD 4030479).", "Another structure of this formula, one built by analogy with a form of Y₃GaS₆, in space group Cmc2_1, lies 2 meV per atom above the crystal, which counts as a tie, and its volume is about 10% larger.", "The relaxed crystal is itself among the listed phases, one built by analogy with a form of Gd₃InS₆.", "No moments survive from a start with parallel spins.", "The band gap is direct, at Γ."]}, "run_times": {"relaxation_and_ground_state": ["The learned potential PET-MAD, first guess at the structure, which DFT may not use (40 atoms): 15 s on 4 vCPUs (AMD EPYC).", "r²SCAN single point, 2 runs (40 atoms, 12 k-points, spin-polarised): 23 to 31 s each on 16 vCPUs (AMD EPYC).", "r²SCAN relaxation, 4 runs (40 atoms): from 21 s (8 k-points, 7 steps) to 32 s (12 k-points, 5 steps) on 16 vCPUs (AMD EPYC), summing to 1.8 min.", "r²SCAN single point with band energies, 2 runs (40 atoms, 12 k-points): 17 s (bands at 5 k-points) and 40 s (bands at 34 k-points) on 16 vCPUs (AMD EPYC).", "Together these used 59 vCPU-minutes."]}}